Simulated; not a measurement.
{"formula": "Sr2Mg2Pd", "space_group": "C2/c", "property": "relaxed structure and formation energy", "method": {"name": "r²SCAN", "program": "dft", "known_error": "On alloys and other crystals with few anions or none in our tests, it missed measured formation enthalpies by 0.05 eV per atom and volumes by 1.5% on average. Its competing phases and elements may have used any of our builds. Put on one zero, their energies agreed within 0.13 meV per atom in nine of ten, but about one magnetic run in fifty ended in another state."}, "notes": ["A learned potential took the relaxation's first steps, and DFT finished it. No distortion of lower symmetry was looked for, except any that an order of spins or orbitals brings, so the crystal may be unstable against one.", "The hull is built from a list of measured and predicted phases of these elements, in the same method. Most of those were relaxed by a learned potential and then loosely by DFT, which in a few left the potential's cell as it was.", "In our tests the cohesive energies of 22 transition metals missed by 0.4 eV per atom on average, and a compound carries its elements' errors in proportion.", "The states at the Fermi level are averaged over about 0.1 eV.", "The formation energy is relative to fcc Sr (ferromagnetic in r²SCAN, unlike the real metal; the moments lower that metal by about 8 meV per Sr atom), hcp Mg and fcc Pd (ferromagnetic in r²SCAN, unlike the real metal; the moments lower that metal by about 10 meV per Pd atom).", "Our list of phases has no other structure of this formula, so none was compared."], "values": {"formation_energy_eV_per_atom": -0.281, "energy_above_hull_meV_per_atom": 78, "cohesive_energy_eV_per_atom": 2.5, "band_gap_eV": 0.0, "states_at_fermi_level_per_eV_per_atom": 0.62, "unenhanced_sommerfeld_coefficient_mJ_per_K2_per_mol_of_atoms": 1.46, "density_g_per_cm3": 3.64, "volume_Å3_per_atom": 30.14, "magnetic_order": "none", "dimensions_of_bonding": 3, "is_polar": false, "nearest_neighbours_Å": {"Mg–Pd": 2.7, "Sr–Pd": 3.22}, "neighbours": {"Sr": "2 Pd at 3.22 and 3.45 Å, 6 Mg at 3.55 to 3.72 Å and 3 Sr (1 at 3.86 and 2 at 3.89 Å)", "Mg": "2 Pd at 2.70 and 2.82 Å, 2 Mg at 2.88 and 3.37 Å and 6 Sr at 3.55 to 3.72 Å", "Pd": "4 Mg (2 at 2.70 and 2 at 2.82 Å) and 4 Sr (2 at 3.22 and 2 at 3.45 Å)"}, "lowest_mixture_of_other_formulas": [{"formula": "SrMg2Pd", "space_group": "Cmcm", "share_of_atoms": 0.667, "formation_energy_eV_per_atom": -0.445, "structure_is_from": "the Materials Project"}, {"formula": "Sr6Pd", "space_group": "Pnma", "share_of_atoms": 0.233, "formation_energy_eV_per_atom": -0.217, "structure_is_from": "Alexandria"}, {"formula": "SrMg2", "space_group": "P6_3/mmc", "share_of_atoms": 0.1, "formation_energy_eV_per_atom": -0.111, "structure_is_from": "the Materials Project"}], "energy_above_that_mixture_meV_per_atom": 78}, "structure": {"cell": {"a": 12.387, "b": 6.867, "c": 7.442, "beta": 107.77}, "sites": [["Sr", "8f", 0.1523, 0.0836, 0.1319], ["Mg", "8f", 0.0955, 0.4036, 0.4671], ["Pd", "4e", 0, 0.7102, 0.25]], "relaxed_in": "r²SCAN", "before_relaxation": {"source": "a calculated one from the Alexandria database", "space_group": "C2/c", "cell": {"a": 12.277, "b": 6.832, "c": 7.566, "beta": 107.47}, "sites": [["Sr", "8f", 0.1528, 0.0847, 0.1337], ["Mg", "8f", 0.0967, 0.4013, 0.4678], ["Pd", "4e", 0, 0.7118, 0.25]]}}, "notes_on_the_results": {"notes": ["No moments survive from a start with parallel spins. The first, coarse run had moments, which died in the relaxation."]}, "run_times": {"relaxation_and_ground_state": ["The learned potential PET-MAD, first guess at the structure, which DFT may not use (10 atoms): 11 s on 4 vCPUs (AMD EPYC).", "r²SCAN single point, 2 runs (10 atoms): 18 s (100 k-points, light settings) and 39 s (36 k-points, spin-polarised) on 4 vCPUs (Intel Xeon).", "r²SCAN single point, 2 runs (10 atoms): 9 s (100 k-points, spin-polarised, light settings) and 13 s (294 k-points) on 16 vCPUs (AMD EPYC).", "r²SCAN relaxation (10 atoms, 135 k-points, spin-polarised, 5 steps): 48 s on 16 vCPUs (AMD EPYC).", "r²SCAN single point with band energies (10 atoms, 144 k-points, bands at 216 k-points): 12 s on 16 vCPUs (AMD EPYC).", "Together these used 26 vCPU-minutes."]}}